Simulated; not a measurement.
{"series": "The Zr–Si system", "what_changes": "the share of Si, and with it the structure", "about": "These values are gathered from the members' own records, and the series may have further members that aren't given here. A pair of members is compared in the methods that have both. The methods disagree on it if two put it in opposite orders, each by more than any stated margin, and it's otherwise too close to tell if one is within that margin. Signs are counted likewise. A percentage is null where the mean size is within the margin. Agreement between methods doesn't show that they're right.", "quantities": [{"quantity": "the mean ρλ at 295 K, in 1e-16 Ω m²", "methods_and_checks": ["Plane-wave PAW DFT in our DFT code, on perfect crystals, each at its functional's own 0 K lattice."], "members": [{"member": "Cu (fcc), as the reference", "r²SCAN": 6.57, "PBEsol": 6.52, "RPBE": 6.92, "r²SCAN with spin–orbit coupling": 6.58, "LAK": 6.59, "TASK": 6.57, "HSE06": 6.58, "r²SCAN in VASP": 6.57}, {"member": "Zr2Si (CuAl2 type)", "r²SCAN": 19.3, "PBEsol": 18.0, "RPBE": 18.4, "r²SCAN with spin–orbit coupling": 19.4, "LAK": 20.0, "TASK": 19.4, "HSE06": 20.3}, {"member": "ZrSi (CrB type)", "r²SCAN": 23.3, "PBEsol": 22.7, "RPBE": 23.8, "r²SCAN with spin–orbit coupling": 23.7, "LAK": 23.4, "TASK": 23.6, "HSE06": 23.9}, {"member": "ZrSi2 (C49)", "r²SCAN": 24.1, "PBEsol": 24.6, "RPBE": 24.0, "r²SCAN with spin–orbit coupling": 24.2, "LAK": 24.2, "TASK": 24.9, "HSE06": 24.2}], "agreement": {"margin": 0.05, "PBEsol against r²SCAN": {"on_each_member's_sign": {"agree": 4, "disagree": 0}, "on_each_pair's_order": {"agree": 6, "disagree": 0}, "mean_difference": -0.363, "mean_absolute_difference_as_percent_of_the_mean_size": 3.3, "mean_absolute_difference_in_changes_between_members_as_percent_of_their_mean_size": 10.5}, "RPBE against r²SCAN": {"on_each_member's_sign": {"agree": 4, "disagree": 0}, "on_each_pair's_order": {"agree": 6, "disagree": 0}, "mean_difference": -0.0375, "mean_absolute_difference_as_percent_of_the_mean_size": 2.5, "mean_absolute_difference_in_changes_between_members_as_percent_of_their_mean_size": 8.2}, "r²SCAN with spin–orbit coupling against r²SCAN": {"on_each_member's_sign": {"agree": 4, "disagree": 0}, "on_each_pair's_order": {"agree": 6, "disagree": 0}, "mean_difference": 0.152, "mean_absolute_difference_as_percent_of_the_mean_size": 0.8, "mean_absolute_difference_in_changes_between_members_as_percent_of_their_mean_size": 2.1}, "LAK against r²SCAN": {"on_each_member's_sign": {"agree": 4, "disagree": 0}, "on_each_pair's_order": {"agree": 6, "disagree": 0}, "mean_difference": 0.23, "mean_absolute_difference_as_percent_of_the_mean_size": 1.3, "mean_absolute_difference_in_changes_between_members_as_percent_of_their_mean_size": 3.6}, "TASK against r²SCAN": {"on_each_member's_sign": {"agree": 4, "disagree": 0}, "on_each_pair's_order": {"agree": 6, "disagree": 0}, "mean_difference": 0.3, "mean_absolute_difference_as_percent_of_the_mean_size": 1.6, "mean_absolute_difference_in_changes_between_members_as_percent_of_their_mean_size": 4.6}, "HSE06 against r²SCAN": {"on_each_member's_sign": {"agree": 4, "disagree": 0}, "on_each_pair's_order": {"agree": 6, "disagree": 0}, "mean_difference": 0.427, "mean_absolute_difference_as_percent_of_the_mean_size": 2.3, "mean_absolute_difference_in_changes_between_members_as_percent_of_their_mean_size": 6.1}}}, {"quantity": "the bulk's mean phonon-limited resistivity at 295 K, in µΩ cm", "methods_and_checks": [{"for": ["Cu (fcc), as the reference"], "about": "Plane-wave PAW DFT in our DFT code, on perfect crystals, each at its functional's own 0 K lattice. The linearised Boltzmann equation was solved with harmonic phonons and their couplings from density-functional perturbation theory. It leaves out thermal expansion, anharmonicity, defects, and scattering by other electrons or by spins. A mean resistivity is that of the mean conductivity. A mean free path is the Fermi surface's ρλ over the resistivity, unless it's weighted by the current. This method passed its lab check on elemental metals. At room temperature the main method differed from the measured phonon-limited resistivities of 7 nonmagnetic cubic metals by 8% on average (6 too low), and gave no value for one hexagonal one. In the one magnet, whose scattering by spins it leaves out, it was 55% too low. It differed from less certain values for Ru by 13% on average (all too low)."}, {"for": ["Zr2Si (CuAl2 type)", "ZrSi (CrB type)", "ZrSi2 (C49)"], "about": "Plane-wave PAW DFT in our DFT code, on perfect crystals, each at its functional's own 0 K lattice. The linearised Boltzmann equation was solved with harmonic phonons and their couplings from density-functional perturbation theory. It leaves out thermal expansion, anharmonicity, defects, and scattering by other electrons or by spins. A mean resistivity is that of the mean conductivity. A mean free path is the Fermi surface's ρλ over the resistivity, unless it's weighted by the current. This method missed its lab check. At room temperature the main method differed from the measured phonon-limited resistivities of 10 compounds by a factor of 1.6 on average (7 too low). Studies of one compound can differ by 70%. It differed from 16 less certain values, most of which include defects' resistance, by a factor of 1.9 on average (15 too low)."}], "members": [{"member": "Cu (fcc), as the reference", "r²SCAN": 1.66, "PBEsol": 1.62, "RPBE": 1.87}, {"member": "Zr2Si (CuAl2 type)", "r²SCAN": 20.1, "PBEsol": 19.2, "RPBE": 21.4, "r²SCAN with spin–orbit coupling": 20.2}, {"member": "ZrSi (CrB type)", "r²SCAN": 12.9, "PBEsol": 11.7, "RPBE": 13.6, "r²SCAN with spin–orbit coupling": 13.3}, {"member": "ZrSi2 (C49)", "r²SCAN": 16.4, "PBEsol": 15.3, "RPBE": 17.8, "r²SCAN with spin–orbit coupling": 16.6}], "agreement": {"margin": 0.05, "PBEsol against r²SCAN": {"on_each_member's_sign": {"agree": 4, "disagree": 0}, "on_each_pair's_order": {"agree": 6, "disagree": 0}, "mean_difference": -0.81, "mean_absolute_difference_as_percent_of_the_mean_size": 6.3, "mean_absolute_difference_in_changes_between_members_as_percent_of_their_mean_size": 6.3}, "RPBE against r²SCAN": {"on_each_member's_sign": {"agree": 4, "disagree": 0}, "on_each_pair's_order": {"agree": 6, "disagree": 0}, "mean_difference": 0.902, "mean_absolute_difference_as_percent_of_the_mean_size": 7.1, "mean_absolute_difference_in_changes_between_members_as_percent_of_their_mean_size": 7.1}, "r²SCAN with spin–orbit coupling against r²SCAN": {"on_each_member's_sign": {"agree": 3, "disagree": 0}, "on_each_pair's_order": {"agree": 3, "disagree": 0}, "mean_difference": 0.233, "mean_absolute_difference_as_percent_of_the_mean_size": 1.4, "mean_absolute_difference_in_changes_between_members_as_percent_of_their_mean_size": 4.2}}}, {"quantity": "the mean resistivity of a 10 nm square line with diffuse walls at 295 K, in µΩ cm", "methods_and_checks": ["Plane-wave PAW DFT in our DFT code, on perfect crystals, each at its functional's own 0 K lattice. Each film or square line is a flawless single crystal at 295 K, with the bulk's bands, and with walls that are assumed to scatter every electron diffusely. Grain boundaries, liners, surface states and confinement are left out, so the narrowest widths only show that model's limit. It's solved in the relaxation-time approximation, in which each state takes the transport time of the nearest patch of the Fermi surface in the bulk's full Boltzmann solution for scattering by phonons. A mean is over 192 evenly spread orientations, as for long grains in series. This model passed its lab check on elemental metals' films. With diffuse faces the main method differed from 16 measured rises in resistivity of thin single-crystal films, of 6 elemental metals and nearly all from one laboratory, by 39% on average (12 too low), where our limit for passing is 50%, and gave about half of the one magnet's. It differed from 12 less certain values by a factor of 1.5 on average. An earlier study of this model missed a stricter limit on more films. Lines are unchecked. No compound has a firm check."], "members": [{"member": "Cu (fcc), as the reference", "r²SCAN": 8.12, "PBEsol": 8.03, "RPBE": 8.68}, {"member": "Zr2Si (CuAl2 type)", "r²SCAN": 48.5, "PBEsol": 43.8, "RPBE": 49.2, "r²SCAN with spin–orbit coupling": 48.6}, {"member": "ZrSi (CrB type)", "r²SCAN": 36.9, "PBEsol": 35.0, "RPBE": 38.1, "r²SCAN with spin–orbit coupling": 37.7}, {"member": "ZrSi2 (C49)", "r²SCAN": 48.1, "PBEsol": 47.0, "RPBE": 50.3, "r²SCAN with spin–orbit coupling": 48.4}], "agreement": {"margin": 0.2, "PBEsol against r²SCAN": {"on_each_member's_sign": {"agree": 4, "disagree": 0}, "on_each_pair's_order": {"agree": 5, "disagree": 1}, "mean_difference": -1.95, "mean_absolute_difference_as_percent_of_the_mean_size": 5.5, "mean_absolute_difference_in_changes_between_members_as_percent_of_their_mean_size": 11.1}, "RPBE against r²SCAN": {"on_each_member's_sign": {"agree": 4, "disagree": 0}, "on_each_pair's_order": {"agree": 5, "disagree": 1}, "mean_difference": 1.17, "mean_absolute_difference_as_percent_of_the_mean_size": 3.3, "mean_absolute_difference_in_changes_between_members_as_percent_of_their_mean_size": 4.1}, "r²SCAN with spin–orbit coupling against r²SCAN": {"on_each_member's_sign": {"agree": 3, "disagree": 0}, "on_each_pair's_order": {"agree": 2, "disagree": 0, "too_close_to_tell": 1}, "mean_difference": 0.4, "mean_absolute_difference_as_percent_of_the_mean_size": 0.9, "mean_absolute_difference_in_changes_between_members_as_percent_of_their_mean_size": 6.0}}}]}